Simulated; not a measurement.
{"formula": "Ba2Sr(AsO4)2", "space_group": "R-3m", "property": "electric field gradients and quadrupole couplings", "method": {"name": "r²SCAN", "program": "dft", "known_error": "In our tests on 74 crystals, 83 quadrupole couplings of various elements lay typically 10% from the measured ones, and within 25% four times in five, though small ones can be far off."}, "notes": ["The gradients are for atoms at rest. Vzz is the tensor's principal value of largest size. A coupling is the size of eQVzz/h, for the isotope's tabulated quadrupole moment Q (Stone, IAEA, INDC(NDS)-0833, 2021). A site's number counts its element's sites in the structure's order.", "The remaining notes are on the crystal's structure and ground state.", "The gap in r²SCAN is typically 20 to 30% too narrow, by our tests."], "values": {"sites": {"Ba": {"Vzz_1e21_V_per_m2": -11.1, "asymmetry": 0.0, "isotope": "137Ba", "quadrupole_coupling_size_MHz": 63.4, "highest_NQR_line_MHz": 31.7}, "Sr": {"Vzz_1e21_V_per_m2": -9.63, "asymmetry": 0.0, "isotope": "87Sr", "quadrupole_coupling_size_MHz": 71.0, "highest_NQR_line_MHz": 11.8}, "As": {"Vzz_1e21_V_per_m2": -1.98, "asymmetry": 0.0, "Vzz_axis": "along c (towards a neighbouring O)", "isotope": "75As", "quadrupole_coupling_size_MHz": 14.9, "highest_NQR_line_MHz": 7.44}, "O1": {"Vzz_1e21_V_per_m2": 11.8, "asymmetry": 0.0, "isotope": "17O", "quadrupole_coupling_size_MHz": 7.3, "highest_NQR_line_MHz": 2.19}, "O2": {"Vzz_1e21_V_per_m2": 11.7, "asymmetry": 0.1, "isotope": "17O", "quadrupole_coupling_size_MHz": 7.22, "highest_NQR_line_MHz": 2.16}}}, "structure": {"cell": {"a": 5.726, "c": 21.01}, "sites": [["Ba", "6c", 0, 0, 0.2045], ["Sr", "3a", 0, 0, 0], ["As", "6c", 0, 0, 0.4037], ["O", "6c", 0, 0, 0.324], ["O", "18h", 0.1615, 0.8385, 0.5695]], "relaxed_in": "r²SCAN", "starting_structure": "a calculated one, made by putting other elements into a structure from the Materials Project or the Crystallography Open Database and relaxing it with the learned potential PET-OMat"}, "ground_state": {"method": "r²SCAN", "program": "dft", "energy_above_hull_meV_per_atom": 9, "magnetic_order": "none"}, "notes_on_the_results": {"notes": ["By Löwdin's projections, As's p orbital along the axis of Vzz holds 0.67 electrons, and the two across it 0.68 each on average. These counts move charge from anions to cations, so they compare only between sites with like neighbours, and to about 0.03 electron. In our tests an imbalance of under 0.2 electron followed the gradient poorly."]}, "run_times": {"this_property": ["r²SCAN single point with electric field gradients (13 atoms, 196 k-points): 10 s on 4 vCPUs (AMD EPYC).", "r²SCAN single point (13 atoms, 196 k-points): 11 s on 4 vCPUs (AMD EPYC).", "Together these used 84 vCPU-seconds."]}}